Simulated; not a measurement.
{"formula": "As2S3", "space_group": "P2_1/c", "property": "the band gap in the modified Becke–Johnson potential, a semilocal stand-in for a hybrid", "method": {"name": "the mBJ potential, starting from the crystal as relaxed in r²SCAN+rVV10", "program": "VASP 6.6.1", "run_in": "mBJ", "in_general": "Tran and Blaha's potential (2009) is made for gaps. It is self-consistent on the ground state's structure and magnetic order, without spin–orbit coupling. In our tests against measured gaps, it erred by 0.2 eV without bias for 29 common s–p semiconductors, where r²SCAN was 0.55 too low. mBJ averaged 0.7 too low for wide-gap insulators, 0.4 for empty d shells and 1.3 for copper(I). Open d shells can be far off. VASP gives the potential and its levels, and our own scripts find the band edges.", "caveats": ["The authors of mBJ fitted its two parameters to the measured band gaps of 23 solids, and this crystal may have been among them."]}, "structure": {"cell": {"a": 4.28, "b": 9.634, "c": 12.196, "beta": 110.06}, "sites": [["As", "4e", 0.0988, 0.3074, 0.2342], ["As", "4e", 0.3759, 0.179, 0.0129], ["S", "4e", 0.0572, 0.706, 0.1224], ["S", "4e", 0.1669, 0.1027, 0.1516], ["S", "4e", 0.3868, 0.6222, 0.9006]], "relaxed_in": "r²SCAN+rVV10", "starting_structure": "a measured one from the Crystallography Open Database"}, "values": {"band_gap_in_mBJ_in_eV": 2.44, "excess_of_the_least_direct_gap_over_the_band_gap_in_mBJ_in_eV": 0.21}, "notes_on_the_results": {"notes": ["Band gap in mBJ, by VASP, on the structure that r²SCAN+rVV10 gave: 2.44 eV, indirect, from the zone-boundary point k = (0.5, 0, 0) to a point near k = (0.07, 0.29, −0.3). The least direct gap is 2.65 eV, at Γ. Here k is in the reciprocal axes of the conventional cell.", "The potential's strength c, which follows from the cell's mean of |∇ρ|/ρ, is 1.25. Becke and Johnson's own potential has c = 1.", "Band gap in r²SCAN+rVV10 itself, by our DFT code in the ground state: 2.08 eV, indirect, from the zone-boundary point k = (0.5, 0, 0) to a point near k = (0.07, 0.29, −0.31)."]}, "run_times": {"this_calculation": ["VASP, mBJ ground state and band-edge search (20 atoms, 20 k-points): 7.6 min on 16 vCPUs (Intel Xeon)."]}}